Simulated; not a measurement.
{"material": "amorphous Ta₀.₈Si₀.₂O₂.₀₆N₀.₂₃ on Si₃Ge", "family": "amorphous insulators on silicon, germanium and other cubic channels", "design": {"channel": "Si3Ge", "host": "Ta", "guest": "Si", "share": 0.2, "nitrogen": 0.1}, "what": "one periodic stack of amorphous Ta₀.₈Si₀.₂O₂.₀₆N₀.₂₃ and Si₃Ge(001), with two interfaces", "formula": "Ta28Ge24N10O85Si71", "method": "A stack is periodic, with two abrupt interfaces on Si₃Ge(001), and has no native oxide, interlayer, hydrogen or fixed charge. The insulator has just enough extra anions to take the electrons of the faces' cut bonds. The channel is an unstrained, ordered cell of eight atoms, and not a random alloy. The insulator was melted and quenched between the faces by the learned potential PET-MAD, with every mass set to 25 u, under restraints that keep the channel whole, its back bonds free of anions, the anions apart and the film unpolarised. Then r²SCAN relaxed it for up to about eight steps at one k-point, with the channel's inner planes held, and lined up the two sides by the potentials at their atoms. The insulator's edges are medians over 6 cells of the glass alone, which PET-MAD quenched and r²SCAN relaxed. They are from PBE0 with 1/ε∞ of exact exchange, in one snapshot of PET-MAD's zero-point and 300 K vibrations. The channel's edges are HSE06's at r²SCAN's lattice, with the valence edge raised as spin–orbit coupling raises r²SCAN's. The code is our DFT code, but for the channel's lattice and spin–orbit shift and the glass's ε∞, which are VASP's.", "check_against_measurements": {"summary": "This method failed its check, against internal photoemission from one group on 12 channels and photoemission from seven groups on silicon. Between channels, a change in the insulator's conduction edge over the channel's valence edge was 0.68 eV off (root mean square), where 0.5 was allowed and predicting no change gives 0.70. A change of insulator was 0.69 eV off for electrons, against 0.64, and 0.87 for holes, against 0.92. Without silica, both were about twice as far off as predicting no change. Against internal photoemission, the conduction edges of insulators other than silica lay 0.5 eV too low on silicon, on average, and 0.5 eV too high on germanium. Barriers for holes were 0.7 eV too high on average, and Al₂O₃'s and HfO₂'s on silicon 0.9 to 2.3 eV too high. Nine of the alloy channels weren't compared, SiGe among them. The channel's gap, which the barrier for electrons subtracts, is unchecked, as are the density, the permittivity and the bonds.", "properties": {}}, "caveats": ["The potential feels no long-range field, and it sets where the ions near the interface end up, and so the interface's dipole. Melting eight pairs again in r²SCAN moved their mean barriers by up to 0.7 eV, and the standard errors leave that out.", "A stack has a gap if r²SCAN gives it over 0.3 eV at its one k-point. The others are averaged in, and the mean is unsound if they are the majority.", "By our own rule, a cell is partly crystallised if its cations' strongest Bragg peak is over half a perfect crystal's. Glassy ones have 0.15 to 0.4 of it, and some lie between.", "The hybrid's gaps of these glasses can miss those of real films by about 2 eV either way. Silica's is 9.9 eV against a measured 8.9 (Afanas'ev and Stesmans, 2000)."], "against_photoemission": "This very pair wasn't compared. In the check's Ta₂O₅ on Si, the barrier for holes is 0.53 eV above one group's measured value. Nitrogen moves the valence edge, and this design may miss by another amount.", "this_stack": {"electron_barrier_ev": 0.34, "hole_barrier_ev": 3.934, "r2scan_gap_at_one_k_point_ev": 0.427}, "mean_of_all_stacks": {"electron_barrier_ev": 0.597, "hole_barrier_ev": 3.68, "percent_with_a_gap": 70.0}, "partly_crystallised": false, "strongest_bragg_peak_of_the_cations": 0.216, "mean_atom_of_the_channel_faces": {"bonds_to_insulator_anions": 2.062, "bonds_to_insulator_cations": 0.0, "bonds_along_the_face": 0.0, "share_with_under_four_bonds": 0.0}, "largest_force_left_ev_angstrom": 0.105, "quench_ps": 14.1, "structure_from_learned_potential": {"lattice_angstrom": [[10.99, 0.0, 0.0], [0.0, 10.99, 0.0], [0.0, 0.0, 31.815]], "sites_fractional": [["Si", 0.0229, 0.0171, 0.4261], ["Si", 0.2291, 0.2151, 0.4309], ["Si", 0.9623, 0.4787, 0.4448], ["Si", 0.2704, 0.7686, 0.4306], ["Si", 0.4758, 0.9734, 0.4345], ["Si", 0.7637, 0.2707, 0.4355], ["Si", 0.5036, 0.5091, 0.4261], ["Si", 0.7215, 0.7071, 0.4304], ["Ge", 0.1117, 0.372, 0.3966], ["Si", 0.3777, 0.1189, 0.389], ["Ge", 0.1257, 0.8679, 0.3867], ["Si", 0.375, 0.6318, 0.3864], ["Ge", 0.6218, 0.366, 0.388], ["Si", 0.8771, 0.135, 0.3905], ["Ge", 0.6198, 0.8651, 0.3916], ["Si", 0.877, 0.6142, 0.3913], ["Si", 0.9994, 0.2529, 0.346], ["Ge", 0.2512, 0.9987, 0.3442], ["Si", 0.9952, 0.7437, 0.3463], ["Ge", 0.2437, 0.4974, 0.3484], ["Si", 0.4965, 0.2446, 0.3452], ["Ge", 0.7495, 0.0007, 0.3484], ["Si", 0.4996, 0.75, 0.3438], ["Ge", 0.7506, 0.4961, 0.3455], ["Si", 0.1236, 0.1264, 0.3023], ["Si", 0.3764, 0.3736, 0.3023], ["Si", 0.1236, 0.6264, 0.3023], ["Si", 0.3764, 0.8736, 0.3023], ["Si", 0.6236, 0.1264, 0.3023], ["Si", 0.8764, 0.3736, 0.3023], ["Si", 0.6236, 0.6264, 0.3023], ["Si", 0.8764, 0.8736, 0.3023], ["Si", 0.9986, 0.0014, 0.26], ["Si", 0.2514, 0.2486, 0.26], ["Si", 0.9986, 0.5014, 0.26], ["Si", 0.2514, 0.7486, 0.26], ["Si", 0.4986, 0.0014, 0.26], ["Si", 0.7514, 0.2486, 0.26], ["Si", 0.4986, 0.5014, 0.26], ["Si", 0.7514, 0.7486, 0.26], ["Ge", 0.1236, 0.3736, 0.2169], ["Si", 0.3764, 0.1264, 0.2169], ["Ge", 0.1236, 0.8736, 0.2169], ["Si", 0.3764, 0.6264, 0.2169], ["Ge", 0.6236, 0.3736, 0.2169], ["Si", 0.8764, 0.1264, 0.2169], ["Ge", 0.6236, 0.8736, 0.2169], ["Si", 0.8764, 0.6264, 0.2169], ["Si", 0.9986, 0.2486, 0.1727], ["Ge", 0.2514, 0.0014, 0.1727], ["Si", 0.9986, 0.7486, 0.1727], ["Ge", 0.2514, 0.5014, 0.1727], ["Si", 0.4986, 0.2486, 0.1727], ["Ge", 0.7514, 0.0014, 0.1727], ["Si", 0.4986, 0.7486, 0.1727], ["Ge", 0.7514, 0.5014, 0.1727], ["Si", 0.1236, 0.1264, 0.1295], ["Si", 0.3764, 0.3736, 0.1295], ["Si", 0.1236, 0.6264, 0.1295], ["Si", 0.3764, 0.8736, 0.1295], ["Si", 0.6236, 0.1264, 0.1295], ["Si", 0.8764, 0.3736, 0.1295], ["Si", 0.6236, 0.6264, 0.1295], ["Si", 0.8764, 0.8736, 0.1295], ["Si", 0.9966, 0.0042, 0.0863], ["Si", 0.2421, 0.2546, 0.0876], ["Si", 0.999, 0.4994, 0.0842], ["Si", 0.2494, 0.7465, 0.0862], ["Si", 0.5079, 0.9963, 0.0893], ["Si", 0.753, 0.2477, 0.0861], ["Si", 0.4964, 0.5079, 0.0862], ["Si", 0.7502, 0.744, 0.0849], ["Ge", 0.1152, 0.368, 0.0376], ["Si", 0.3851, 0.133, 0.0542], ["Ge", 0.1158, 0.867, 0.0439], ["Si", 0.3736, 0.6287, 0.0403], ["Ge", 0.6179, 0.3741, 0.0455], ["Si", 0.8895, 0.1406, 0.0415], ["Ge", 0.6237, 0.8713, 0.0417], ["Si", 0.8715, 0.6186, 0.039], ["Si", 0.983, 0.2804, 0.9798], ["Ge", 0.28, 0.9877, 0.0145], ["Si", 0.9679, 0.7701, 0.9982], ["Ge", 0.2759, 0.4745, 0.9948], ["Si", 0.4691, 0.2714, 0.0057], ["Ge", 0.7707, 0.9942, 0.0014], ["Si", 0.4736, 0.7764, 0.9971], ["Ge", 0.7557, 0.464, 0.9922], ["Si", 0.1435, 0.0837, 0.9394], ["O", 0.9597, 0.9489, 0.4658], ["Ta", 0.6136, 0.4779, 0.8897], ["O", 0.6737, 0.2984, 0.7146], ["Ta", 0.5808, 0.4384, 0.6997], ["O", 0.7167, 0.0335, 0.9497], ["O", 0.8292, 0.7565, 0.8974], ["N", 0.6228, 0.5936, 0.4515], ["O", 0.2057, 0.5732, 0.8565], ["O", 0.0485, 0.2263, 0.5823], ["O", 0.5601, 0.4229, 0.5225], ["Ta", 0.278, 0.2769, 0.69], ["O", 0.1741, 0.7738, 0.554], ["Ta", 0.357, 0.9439, 0.6966], ["O", 0.8547, 0.691, 0.8087], ["O", 0.0667, 0.5655, 0.5717], ["N", 0.1948, 0.9373, 0.8415], ["O", 0.9665, 0.2478, 0.8267], ["Ta", 0.6273, 0.106, 0.5197], ["O", 0.0085, 0.7067, 0.9538], ["O", 0.8738, 0.8762, 0.9855], ["Ta", 0.7862, 0.1886, 0.6771], ["N", 0.0783, 0.0832, 0.7776], ["O", 0.6016, 0.0153, 0.5822], ["Ta", 0.3546, 0.029, 0.8594], ["O", 0.6481, 0.7977, 0.7906], ["Si", 0.0819, 0.923, 0.8793], ["O", 0.5202, 0.7288, 0.9501], ["O", 0.5389, 0.4656, 0.7537], ["O", 0.9202, 0.7459, 0.5476], ["O", 0.3748, 0.3948, 0.8221], ["O", 0.7726, 0.4835, 0.7572], ["O", 0.4431, 0.9087, 0.6435], ["N", 0.1971, 0.4306, 0.6916], ["O", 0.0442, 0.3742, 0.9445], ["O", 0.2909, 0.5818, 0.7693], ["O", 0.4266, 0.427, 0.4587], ["O", 0.1267, 0.1117, 0.4432], ["O", 0.2762, 0.2671, 0.5543], ["Si", 0.0279, 0.1163, 0.7276], ["O", 0.7809, 0.32, 0.6396], ["N", 0.865, 0.7167, 0.7045], ["O", 0.1964, 0.9068, 0.6844], ["O", 0.5278, 0.2453, 0.7919], ["Ta", 0.4992, 0.7469, 0.8916], ["O", 0.7639, 0.2027, 0.791], ["N", 0.9999, 0.0511, 0.8662], ["O", 0.3747, 0.8566, 0.8882], ["O", 0.2518, 0.2326, 0.6327], ["Ta", 0.878, 0.2499, 0.5901], ["O", 0.4982, 0.8571, 0.723], ["O", 0.1139, 0.941, 0.9289], ["Ta", 0.8507, 0.1171, 0.8383], ["O", 0.532, 0.0154, 0.4794], ["O", 0.4809, 0.0805, 0.8972], ["O", 0.6785, 0.4168, 0.8369], ["O", 0.0208, 0.1546, 0.9536], ["Ta", 0.8732, 0.6165, 0.7571], ["O", 0.028, 0.5317, 0.4877], ["O", 0.874, 0.4109, 0.5699], ["O", 0.4518, 0.5588, 0.8825], ["O", 0.3089, 0.9079, 0.7582], ["O", 0.3259, 0.2894, 0.7492], ["Ta", 0.8718, 0.8715, 0.5088], ["Si", 0.1952, 0.1946, 0.588], ["Si", 0.962, 0.7005, 0.9057], ["O", 0.9826, 0.9694, 0.5478], ["O", 0.8411, 0.329, 0.9768], ["O", 0.3781, 0.8847, 0.9864], ["Ta", 0.1197, 0.4644, 0.903], ["O", 0.2445, 0.0952, 0.9747], ["O", 0.0183, 0.8454, 0.6313], ["Ta", 0.749, 0.7931, 0.8456], ["O", 0.367, 0.8766, 0.4441], ["O", 0.2917, 0.4951, 0.5256], ["N", 0.215, 0.6972, 0.4722], ["O", 0.4469, 0.3739, 0.6748], ["O", 0.2166, 0.1233, 0.8956], ["O", 0.8096, 0.9486, 0.828], ["O", 0.77, 0.1835, 0.5532], ["O", 0.1358, 0.1801, 0.7027], ["Ta", 0.1178, 0.1741, 0.8408], ["Ta", 0.6918, 0.4867, 0.4952], ["O", 0.6978, 0.1935, 0.4734], ["O", 0.6572, 0.5829, 0.6764], ["Ta", 0.3844, 0.3453, 0.5132], ["Si", 0.7645, 0.6823, 0.6643], ["Ta", 0.6697, 0.3401, 0.7842], ["O", 0.7476, 0.1649, 0.8802], ["O", 0.4975, 0.2093, 0.5296], ["Ta", 0.0294, 0.8255, 0.6916], ["O", 0.9796, 0.5609, 0.8907], ["N", 0.8281, 0.3986, 0.4613], ["Ta", 0.4907, 0.8423, 0.7827], ["O", 0.1499, 0.3332, 0.866], ["N", 0.387, 0.3684, 0.979], ["O", 0.6459, 0.6463, 0.8636], ["O", 0.9048, 0.199, 0.7197], ["O", 0.2919, 0.2515, 0.4749], ["N", 0.3048, 0.1606, 0.8222], ["O", 0.6129, 0.866, 0.8756], ["Ta", 0.098, 0.901, 0.5811], ["O", 0.981, 0.9865, 0.7068], ["O", 0.0596, 0.805, 0.7568], ["O", 0.7595, 0.5869, 0.5338], ["Ta", 0.1533, 0.9265, 0.783], ["Ta", 0.9022, 0.5845, 0.5729], ["O", 0.3765, 0.105, 0.6965], ["Ta", 0.6051, 0.9473, 0.6336], ["Ta", 0.1672, 0.6115, 0.5186], ["O", 0.8451, 0.621, 0.6268], ["Ta", 0.3426, 0.5595, 0.8268], ["O", 0.6589, 0.0665, 0.6719], ["O", 0.0415, 0.784, 0.8737], ["O", 0.8775, 0.1167, 0.6342], ["O", 0.7001, 0.8046, 0.6428], ["O", 0.7022, 0.5112, 0.9386], ["O", 0.0211, 0.532, 0.7559], ["Si", 0.3813, 0.2678, 0.7948], ["O", 0.5539, 0.1849, 0.9758], ["O", 0.1977, 0.041, 0.5867], ["O", 0.579, 0.3185, 0.9052], ["O", 0.7363, 0.9571, 0.5204], ["Ta", 0.6158, 0.1488, 0.9226], ["O", 0.4279, 0.7187, 0.8201], ["O", 0.2281, 0.5306, 0.9422], ["O", 0.1347, 0.682, 0.6889], ["Ta", 0.17, 0.557, 0.7265], ["O", 0.4708, 0.9783, 0.8162], ["O", 0.7957, 0.7616, 0.4708]]}, "structure_after_r2scan": {"lattice_angstrom": [[10.99, 0.0, 0.0], [0.0, 10.99, 0.0], [0.0, 0.0, 31.815]], "sites_fractional": [["Si", 0.0262, 0.0214, 0.4263], ["Si", 0.2307, 0.2173, 0.431], ["Si", 0.9671, 0.4828, 0.4435], ["Si", 0.2762, 0.7718, 0.43], ["Si", 0.4762, 0.9763, 0.4342], ["Si", 0.7678, 0.2735, 0.4351], ["Si", 0.5053, 0.5132, 0.4263], ["Si", 0.7235, 0.7108, 0.4301], ["Ge", 0.1151, 0.3743, 0.3968], ["Si", 0.3787, 0.1217, 0.3895], ["Ge", 0.1264, 0.87, 0.3875], ["Si", 0.3788, 0.6349, 0.3861], ["Ge", 0.6213, 0.367, 0.3887], ["Si", 0.8792, 0.1365, 0.3907], ["Ge", 0.6207, 0.8685, 0.392], ["Si", 0.8793, 0.619, 0.3915], ["Si", 0.0013, 0.2542, 0.3458], ["Ge", 0.2527, 0.0001, 0.3442], ["Si", 0.997, 0.7459, 0.3459], ["Ge", 0.2463, 0.4996, 0.348], ["Si", 0.4973, 0.2454, 0.345], ["Ge", 0.7513, 0.0021, 0.3481], ["Si", 0.5021, 0.7524, 0.3433], ["Ge", 0.7523, 0.4978, 0.3457], ["Si", 0.1236, 0.1264, 0.3023], ["Si", 0.3764, 0.3736, 0.3023], ["Si", 0.1236, 0.6264, 0.3023], ["Si", 0.3764, 0.8736, 0.3023], ["Si", 0.6236, 0.1264, 0.3023], ["Si", 0.8764, 0.3736, 0.3023], ["Si", 0.6236, 0.6264, 0.3023], ["Si", 0.8764, 0.8736, 0.3023], ["Si", 0.9986, 0.0014, 0.26], ["Si", 0.2514, 0.2486, 0.26], ["Si", 0.9986, 0.5014, 0.26], ["Si", 0.2514, 0.7486, 0.26], ["Si", 0.4986, 0.0014, 0.26], ["Si", 0.7514, 0.2486, 0.26], ["Si", 0.4986, 0.5014, 0.26], ["Si", 0.7514, 0.7486, 0.26], ["Ge", 0.1236, 0.3736, 0.2169], ["Si", 0.3764, 0.1264, 0.2169], ["Ge", 0.1236, 0.8736, 0.2169], ["Si", 0.3764, 0.6264, 0.2169], ["Ge", 0.6236, 0.3736, 0.2169], ["Si", 0.8764, 0.1264, 0.2169], ["Ge", 0.6236, 0.8736, 0.2169], ["Si", 0.8764, 0.6264, 0.2169], ["Si", 0.9986, 0.2486, 0.1727], ["Ge", 0.2514, 0.0014, 0.1727], ["Si", 0.9986, 0.7486, 0.1727], ["Ge", 0.2514, 0.5014, 0.1727], ["Si", 0.4986, 0.2486, 0.1727], ["Ge", 0.7514, 0.0014, 0.1727], ["Si", 0.4986, 0.7486, 0.1727], ["Ge", 0.7514, 0.5014, 0.1727], ["Si", 0.1236, 0.1264, 0.1295], ["Si", 0.3764, 0.3736, 0.1295], ["Si", 0.1236, 0.6264, 0.1295], ["Si", 0.3764, 0.8736, 0.1295], ["Si", 0.6236, 0.1264, 0.1295], ["Si", 0.8764, 0.3736, 0.1295], ["Si", 0.6236, 0.6264, 0.1295], ["Si", 0.8764, 0.8736, 0.1295], ["Si", 0.9961, 0.0046, 0.0865], ["Si", 0.2421, 0.2548, 0.0879], ["Si", 0.0001, 0.4992, 0.0847], ["Si", 0.2485, 0.7476, 0.0865], ["Si", 0.5071, 0.9972, 0.0899], ["Si", 0.7528, 0.249, 0.0865], ["Si", 0.4964, 0.5085, 0.0869], ["Si", 0.7496, 0.7449, 0.0853], ["Ge", 0.117, 0.3706, 0.0378], ["Si", 0.3862, 0.1346, 0.0546], ["Ge", 0.1159, 0.8694, 0.0439], ["Si", 0.3728, 0.629, 0.0411], ["Ge", 0.6177, 0.3758, 0.0461], ["Si", 0.8868, 0.1405, 0.0413], ["Ge", 0.6225, 0.8727, 0.042], ["Si", 0.874, 0.6211, 0.0399], ["Si", 0.9797, 0.2776, 0.9855], ["Ge", 0.2795, 0.9902, 0.0162], ["Si", 0.9687, 0.7732, 0.9993], ["Ge", 0.2768, 0.4759, 0.9971], ["Si", 0.4683, 0.2747, 0.0069], ["Ge", 0.7699, 0.9934, 0.0031], ["Si", 0.4704, 0.7783, 0.0], ["Ge", 0.7576, 0.4693, 0.9952], ["Si", 0.1452, 0.0876, 0.9415], ["O", 0.9664, 0.9505, 0.4664], ["Ta", 0.6109, 0.4856, 0.8926], ["O", 0.681, 0.3087, 0.7171], ["Ta", 0.5842, 0.4429, 0.6995], ["O", 0.7165, 0.0351, 0.9507], ["O", 0.8333, 0.7651, 0.8981], ["N", 0.6266, 0.5961, 0.4516], ["O", 0.2014, 0.574, 0.8582], ["O", 0.0521, 0.2314, 0.5843], ["O", 0.5641, 0.4267, 0.5204], ["Ta", 0.28, 0.2827, 0.6911], ["O", 0.1743, 0.7804, 0.5519], ["Ta", 0.3598, 0.9491, 0.6979], ["O", 0.8553, 0.707, 0.8105], ["O", 0.0689, 0.5739, 0.5725], ["N", 0.1947, 0.9465, 0.8422], ["O", 0.9719, 0.25, 0.8253], ["Ta", 0.6286, 0.1113, 0.5193], ["O", 0.0121, 0.7132, 0.9545], ["O", 0.8732, 0.8773, 0.9859], ["Ta", 0.7878, 0.1914, 0.6789], ["N", 0.0841, 0.0843, 0.7775], ["O", 0.6021, 0.0188, 0.5813], ["Ta", 0.3582, 0.0372, 0.8627], ["O", 0.645, 0.8062, 0.7938], ["Si", 0.0829, 0.9293, 0.8804], ["O", 0.5171, 0.7325, 0.952], ["O", 0.5426, 0.4736, 0.7534], ["O", 0.9203, 0.7556, 0.5497], ["O", 0.3711, 0.4029, 0.823], ["O", 0.7755, 0.5002, 0.7608], ["O", 0.4452, 0.9162, 0.645], ["N", 0.2004, 0.4365, 0.695], ["O", 0.0355, 0.3768, 0.9476], ["O", 0.2893, 0.5951, 0.7716], ["O", 0.4235, 0.4357, 0.4592], ["O", 0.1299, 0.1139, 0.4447], ["O", 0.2802, 0.2697, 0.5552], ["Si", 0.0304, 0.1195, 0.7283], ["O", 0.7822, 0.3226, 0.6413], ["N", 0.8664, 0.7242, 0.7047], ["O", 0.1996, 0.9092, 0.6866], ["O", 0.5292, 0.2579, 0.7938], ["Ta", 0.497, 0.7558, 0.8943], ["O", 0.7631, 0.217, 0.7947], ["N", 0.001, 0.057, 0.8669], ["O", 0.3731, 0.8697, 0.8909], ["O", 0.2546, 0.2378, 0.6338], ["Ta", 0.8805, 0.2545, 0.5915], ["O", 0.4976, 0.8621, 0.7253], ["O", 0.113, 0.9461, 0.9299], ["Ta", 0.8513, 0.1291, 0.8411], ["O", 0.5337, 0.022, 0.4792], ["O", 0.4882, 0.0918, 0.8966], ["O", 0.6777, 0.4303, 0.8389], ["O", 0.0242, 0.1589, 0.9555], ["Ta", 0.8787, 0.6309, 0.7594], ["O", 0.0311, 0.5367, 0.4873], ["O", 0.8782, 0.4162, 0.5731], ["O", 0.4487, 0.5674, 0.8846], ["O", 0.3074, 0.9105, 0.76], ["O", 0.326, 0.2936, 0.7506], ["Ta", 0.8734, 0.8757, 0.5082], ["Si", 0.1984, 0.1984, 0.5886], ["Si", 0.9656, 0.7062, 0.9065], ["O", 0.983, 0.9781, 0.5482], ["O", 0.8376, 0.3322, 0.9801], ["O", 0.3749, 0.885, 0.9879], ["Ta", 0.113, 0.4635, 0.9068], ["O", 0.2487, 0.0973, 0.9756], ["O", 0.0223, 0.851, 0.6316], ["Ta", 0.7457, 0.8033, 0.8484], ["O", 0.3681, 0.8807, 0.4461], ["O", 0.2939, 0.4986, 0.5277], ["N", 0.2243, 0.695, 0.4716], ["O", 0.4484, 0.3744, 0.6766], ["O", 0.2207, 0.1239, 0.8972], ["O", 0.7999, 0.9634, 0.8318], ["O", 0.77, 0.1886, 0.5557], ["O", 0.1355, 0.1888, 0.7035], ["Ta", 0.1219, 0.1763, 0.8416], ["Ta", 0.6982, 0.488, 0.4937], ["O", 0.7023, 0.2016, 0.4749], ["O", 0.6595, 0.5898, 0.6772], ["Ta", 0.3861, 0.3508, 0.5129], ["Si", 0.7657, 0.6888, 0.6644], ["Ta", 0.6706, 0.3541, 0.7862], ["O", 0.7606, 0.1849, 0.8851], ["O", 0.5006, 0.2158, 0.5303], ["Ta", 0.0305, 0.8287, 0.6906], ["O", 0.9776, 0.5658, 0.8924], ["N", 0.8349, 0.4004, 0.4603], ["Ta", 0.487, 0.8477, 0.785], ["O", 0.147, 0.331, 0.8694], ["N", 0.3848, 0.369, 0.9794], ["O", 0.6413, 0.6594, 0.8661], ["O", 0.9046, 0.1985, 0.7227], ["O", 0.2929, 0.2569, 0.4753], ["N", 0.3064, 0.1676, 0.824], ["O", 0.6125, 0.8759, 0.8804], ["Ta", 0.0989, 0.9063, 0.5798], ["O", 0.986, 0.9889, 0.7074], ["O", 0.056, 0.804, 0.758], ["O", 0.7704, 0.5873, 0.5318], ["Ta", 0.1519, 0.926, 0.7843], ["Ta", 0.9053, 0.5909, 0.5733], ["O", 0.3778, 0.1105, 0.6995], ["Ta", 0.6062, 0.9535, 0.6331], ["Ta", 0.1702, 0.6146, 0.5175], ["O", 0.8465, 0.6276, 0.6272], ["Ta", 0.3396, 0.5667, 0.8298], ["O", 0.6586, 0.0724, 0.6719], ["O", 0.0459, 0.7893, 0.8742], ["O", 0.8829, 0.1227, 0.6369], ["O", 0.7008, 0.8111, 0.6437], ["O", 0.702, 0.518, 0.9404], ["O", 0.0227, 0.5392, 0.7585], ["Si", 0.3819, 0.2748, 0.7963], ["O", 0.5556, 0.1897, 0.9766], ["O", 0.2001, 0.0451, 0.5874], ["O", 0.5781, 0.327, 0.9066], ["O", 0.7411, 0.966, 0.5196], ["Ta", 0.6226, 0.1563, 0.9249], ["O", 0.4237, 0.7282, 0.824], ["O", 0.2239, 0.5307, 0.944], ["O", 0.1367, 0.6867, 0.6897], ["Ta", 0.1703, 0.5655, 0.729], ["O", 0.4699, 0.9847, 0.8177], ["O", 0.7952, 0.7661, 0.4713]]}, "definitions": "The barrier for holes is the channel's valence edge less the insulator's, and that for electrons is the insulator's conduction edge less the channel's. By our own rule, the glass's valence edge passes over one filled level for every 20 anions, which in oxides usually puts it 0.2 to 0.7 eV under the highest, and with nitrogen can put it further. Its conduction edge passes over up to as many empty levels that are spread over fewer than ten atoms.", "run_times": ["r²SCAN and HSE06 on the channel's crystal in our DFT code (8 atoms): 120 s on 16 vCPUs (Intel Xeon).", "melt, quench and vibrations of the glass with PET-MAD, 6 runs (102 atoms): 837 to 2,651 s each on 4 vCPUs (AMD EPYC, Intel Xeon).", "r²SCAN relaxation of the glass in our DFT code, 6 runs (102 atoms): 192 to 663 s each on 16 vCPUs (AMD EPYC, Intel Xeon).", "levels of the glass in our DFT code, once with HSE06 and twice with dielectric-dependent PBE0, 6 runs (102 atoms): 224 to 734 s each on 16 vCPUs (AMD EPYC, Intel Xeon).", "melt and quench of the insulator on the channel with PET-MAD, 10 runs (218 atoms): 1,091 to 1,811 s each on 16 vCPUs (AMD EPYC).", "r²SCAN relaxation of the stack in our DFT code, 10 runs (218 atoms): 218 to 512 s each on 16 vCPUs (AMD EPYC, Intel Xeon)."]}